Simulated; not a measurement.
{"formula": "SrMnCuAs2", "space_group": "I-4m2", "property": "relaxed structure and formation energy", "method": {"name": "r²SCAN", "program": "dft", "known_error": "On magnetic metals in our tests, it missed measured formation enthalpies by 0.08 eV per atom and volumes by 2% on average. Its competing phases and elements may have used any of our builds. Put on one zero, their energies agreed within 0.13 meV per atom in nine of ten, but about one magnetic run in fifty ended in another state."}, "notes": ["A learned potential took the relaxation's first steps, and DFT finished it. No distortion of lower symmetry was looked for, except any that an order of spins or orbitals brings, so the crystal may be unstable against one.", "The hull is built from a list of measured and predicted phases of these elements, in the same method. Most of those were relaxed by a learned potential and then loosely by DFT, which in a few left the potential's cell as it was.", "In our tests the cohesive energies of 22 transition metals missed by 0.4 eV per atom on average, and a compound carries its elements' errors in proportion.", "The states at the Fermi level are averaged over about 0.1 eV.", "Our list of phases has no other structure of this formula, so none was compared.", "r²SCAN can give a metal moments that are too large, or that the real one lacks, and can choose the wrong order."], "structure": {"cell": {"a": 4.058, "c": 12.503}, "sites": [["Sr", "2a", 0, 0, 0], ["Mn", "2c", 0, 0.5, 0.25], ["Cu", "2d", 0, 0.5, 0.75], ["As", "4e", 0, 0, 0.365]], "relaxed_in": "r²SCAN", "before_relaxation": {"source": "a calculated one from the Alexandria database", "space_group": "I-4m2", "cell": {"a": 4.094, "c": 12.231}, "sites": [["Sr", "2a", 0, 0, 0], ["Mn", "2c", 0, 0.5, 0.25], ["Cu", "2d", 0, 0.5, 0.75], ["As", "4e", 0, 0, 0.3665]]}}, "values": {"formation_energy_eV_per_atom": -0.756, "energy_above_hull_meV_per_atom": 13, "cohesive_energy_eV_per_atom": 3.69, "band_gap_eV": 0.0, "states_at_fermi_level_per_eV_per_atom": 0.22, "unenhanced_sommerfeld_coefficient_mJ_per_K2_per_mol_of_atoms": 0.53, "density_g_per_cm3": 5.74, "volume_Å3_per_atom": 20.59, "magnetic_order": "ferromagnetic", "kind_of_order_is_decided_in_this_method": true, "net_moment_μB_per_formula_unit": 4.0, "dimensions_of_bonding": 3, "is_polar": false, "nearest_neighbours_Å": {"Cu–As": 2.49, "Mn–As": 2.49, "Sr–As": 3.33}, "neighbours": {"Sr": "8 As at 3.33 Å [SrAs₈ cube]", "Mn": "4 As at 2.49 Å and 4 Cu at 2.87 Å [MnAs₄ tetrahedron]", "Cu": "4 As at 2.49 Å and 4 Mn at 2.87 Å [CuAs₄ tetrahedron]", "As": "2 Mn at 2.49 Å, 2 Cu at 2.49 Å and 4 Sr at 3.33 Å"}, "shortest_distances_of_other_pairs_Å": {"Sr–Mn": 3.73, "Sr–Cu": 3.73}, "lowest_mixture_of_other_formulas": [{"formula": "SrCu2As2", "space_group": "P4/nmm", "share_of_atoms": 0.5, "formation_energy_eV_per_atom": -0.609, "structure_is_by_analogy": true}, {"formula": "SrMn2As2", "space_group": "P-3m1", "share_of_atoms": 0.5, "formation_energy_eV_per_atom": -0.929, "structure_is_from": "the Materials Project"}], "energy_above_that_mixture_meV_per_atom": 13}, "notes_on_the_results": {"notes": ["Through its 8 As, Sr shares faces with 4 Sr, edges with 4 Sr, 4 Mn and 4 Cu, and corners with 8 Mn and 8 Cu. Through its 4 As, Mn shares edges with 4 Sr and 4 Cu, and corners with 8 Sr and 4 Mn (Mn–As–Mn 109°). Through its 4 As, Cu shares edges with 4 Sr and 4 Mn, and corners with 8 Sr and 4 Cu (Cu–As–Cu 109°).", "The formation energy is relative to fcc Sr (ferromagnetic in r²SCAN, unlike the real metal; the moments lower that metal by about 8 meV per Sr atom), antiferromagnetic δ-Mn (lower in r²SCAN than its usual form), fcc Cu and black As (not its usual form)."]}, "run_times": {"relaxation_and_ground_state": ["The learned potential PET-OMat, first guess at the structure, which DFT may not use (5 atoms): 12 s on 4 vCPUs (Intel Xeon).", "r²SCAN single point, 6 runs (spin-polarised): from 10 s (5 atoms, 100 k-points) to 41 s (10 atoms, 200 k-points, light settings) on 4 vCPUs (AMD EPYC), summing to 2.5 min.", "r²SCAN single point, 3 runs (spin-polarised): from 17 s (10 atoms, 288 k-points, light settings) to 42 s (20 atoms, 144 k-points, light settings) on 16 vCPUs (AMD EPYC), summing to 82 s.", "r²SCAN relaxation (5 atoms, 400 k-points, spin-polarised, 5 steps): 13 s on 4 vCPUs (AMD EPYC).", "r²SCAN relaxation, 2 runs (10 atoms, spin-polarised): 40 s (480 k-points, 4 steps) and 43 s (200 k-points, 6 steps) on 16 vCPUs (AMD EPYC).", "r²SCAN single point with band energies (5 atoms, 864 k-points, bands at 187 k-points, spin-polarised): 18 s on 16 vCPUs (AMD EPYC).", "r²SCAN single point with band energies (5 atoms, 864 k-points, bands at 15 k-points, spin-polarised): 26 s on 4 vCPUs (AMD EPYC).", "Together these used 62 vCPU-minutes."]}}